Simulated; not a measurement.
{"formula": "TiCo3Zn2", "space_group": "Cmmm", "property": "magnetic ground state among collinear orders", "method": {"name": "r²SCAN", "program": "dft", "known_error": "On metals of V to Ni other than oxides and halides in our tests, it told rightly whether a magnet has a net moment or is an antiferromagnet in 82 of 96, made strong magnets' net moments 14% too large on average, and gave moments to 13 of 22 that have no magnetic order. Its competing phases and elements may have used any of our builds. Put on one zero, their energies agreed within 0.13 meV per atom in nine of ten, but about one magnetic run in fifty ended in another state."}, "notes": ["The moments are spins alone, and a site's is that within a sphere whose radius is about 0.4 of its atom's shortest bond.", "A label such as Co1 counts that element's sites, in the structure's order.", "r²SCAN puts the magnetic metals Cr, Fe and Co too low in energy beside many of their compounds, so one that has been made can seem unstable, most of all where that element is among its competing phases.", "Plain r²SCAN's moments in the antiferromagnetic metals that we tested were about right where the measured ones are large, but 1 to 2 μB too high where those are about 2 μB or less. Plain r²SCAN also gives moments, small or large, to many metals that have no magnetic order."], "caution": "Some of these results are doubtful; see the notes after them.", "structure": {"cell": {"a": 4.131, "b": 12.398, "c": 5.697}, "sites": [["Ti", "4i", 0, 0.1617, 0], ["Co", "4k", 0, 0, 0.2582], ["Co", "8n", 0, 0.3324, 0.2487], ["Zn", "2b", 0.5, 0, 0], ["Zn", "2c", 0.5, 0, 0.5], ["Zn", "4j", 0, 0.1693, 0.5]], "relaxed_in": "r²SCAN", "starting_structure": "a calculated one from the Alexandria database"}, "values": {"magnetic_order": "antiferromagnetic", "kind_of_order_is_decided_in_this_method": true, "net_moment_μB_per_formula_unit": 0.0, "site_moments_μB": {"Ti": [0.07, -0.07], "Co1": [1.26, -1.26], "Co2": [1.21, -1.21]}, "list_of_orders": [{"order": "the ground state's order (spins opposed in half of the Co2–Co2 pairs at 2.84 Å, all of the Co1–Co1 pairs at 2.84 Å and half of the Co1–Co2 pairs at 2.87 Å)", "energy_meV_per_magnetic_atom": -25}, {"order": "spins opposed in half of the Co2–Ti pairs at 2.49 Å, all of the Co1–Ti pairs at 2.49 Å, half of the Co2–Co2 pairs at 2.84 Å, all of the Co1–Co1 pairs at 2.84 Å and half of the Co1–Co2 pairs at 2.87 Å (0.2 μB on Ti)", "energy_meV_per_magnetic_atom": -14.9}, {"order": "spins opposed in none of the Co2–Co2 pairs at 2.84 Å, all of the Co1–Co1 pairs at 2.84 Å and none of the Co1–Co2 pairs at 2.87 Å", "energy_meV_per_magnetic_atom": -11.9}, {"order": "spins opposed in all of the Co2–Ti pairs at 2.49 Å, none of the Co1–Ti pairs at 2.49 Å, none of the Co2–Co2 pairs at 2.84 Å, none of the Co1–Co1 pairs at 2.84 Å and all of the Co1–Co2 pairs at 2.87 Å (0.2 μB on Ti)", "energy_meV_per_magnetic_atom": 0}]}, "ground_state": {"method": "r²SCAN", "program": "dft", "energy_above_hull_meV_per_atom": 53}, "notes_on_the_results": {"notes": ["By their coarse meshes of k-points, the list's energies can be several meV off.", "Spins are opposed in all of the Co1–Co1 pairs at 2.76 Å and in none of the Co2–Co2 pairs at 2.83 Å.", "This is the lowest state found from 35 collinear starts. The list's distances and energies, per Co, are from rougher runs with fewer k-points, on the structure relaxed from parallel spins. With the two compared states relaxed and with the full k-points, this state lies 53 meV per Co below the state that parallel spins led to. Some spins of a parallel start turned over by themselves, so there is no relaxed parallel state to compare with. The list leaves out further states, from −8.7 up.", "In its magnetic order, a distortion strains the crystal by up to 2.1% and shifts atoms by up to 0.01 Å, which is averaged out in the structure that is given."]}}